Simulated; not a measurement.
{"series": "AlBrCl3* → AlCl3* + Br*, on the clean faces of conductors", "what_changes": "the face", "about": "These values are gathered from the members' own records, and the series may have further members that aren't given here. A pair of members is compared in the methods that have both. The methods disagree on it if two put it in opposite orders, each by more than any stated margin, and it's otherwise too close to tell if one is within that margin. Signs are counted likewise. A percentage is null where the mean size is within the margin. Agreement between methods doesn't show that they're right.", "quantities": [{"quantity": "the reaction's energy, in eV", "methods_and_checks": ["Plane-wave PAW DFT. rev-vdW-DF2 made the structures and vibrations, from starts that learned potentials proposed, and r²SCAN+rVV10, optB88-vdW and RPBE are single points on those structures. optB88-vdW is close kin to rev-vdW-DF2, so their agreement shows little, and RPBE has no dispersion, so it binds large fragments too weakly. A star marks what is adsorbed. Each fragment is alone in its cell on a clean face, where a film that grows is crowded and rough. Energies are electronic, with no zero-point energy unless they say so. Against 9 binding energies of H, O and small molecules on Ru, Rh and Ir, derived from measurements, the mean absolute error was 0.33 eV (29% of the mean size) in rev-vdW-DF2, 0.49 (43%) in r²SCAN+rVV10, 0.33 (29%) in optB88-vdW and 0.29 (25%) in RPBE. In rev-vdW-DF2, all of them were too strong. RPBE's error is mostly that of NH₃ and two alkanes, which it binds too weakly or not at all. In rev-vdW-DF2, 7 differences between them of over 0.2 eV (0.61 on average) were 25% off, and 100% had the right sign. So rev-vdW-DF2 missed our pass mark (0.2 eV and 25%, with differences under 50% off and 85% right in sign). Trends between faces are barely tested. No measured case had a halogen, a precursor or a large ligand, or was on Mo or a compound. In all 26 whole reactions that were checked against tabulated enthalpies (of metal halides, carbonyls and RuO₄), all four methods put the way from the gaseous precursor to the film too far uphill, by a mean 1.6 to 1.9 eV a molecule (47% to 57% of the mean size). Their spread doesn't show this error, and how it's shared among the steps is unknown."], "members": [{"member": "Al₃Sc(111)", "rev-vdW-DF2": -0.69, "r²SCAN+rVV10": -0.7, "optB88-vdW": -0.61, "RPBE": -0.53}, {"member": "Al₃Ta(110)", "rev-vdW-DF2": -0.25, "r²SCAN+rVV10": -0.27, "optB88-vdW": -0.28, "RPBE": -0.43}, {"member": "Al₃Ti(110)", "rev-vdW-DF2": -0.77, "r²SCAN+rVV10": -0.83, "optB88-vdW": -0.65, "RPBE": -0.62}, {"member": "γ-TiAl(110)", "rev-vdW-DF2": -0.34, "r²SCAN+rVV10": -0.35, "optB88-vdW": -0.35, "RPBE": -0.45}], "agreement": {"margin": 0.05, "all methods but RPBE": {"on_each_member's_sign": {"agree": 4, "disagree": 0}, "on_each_pair's_order": {"agree": 5, "disagree": 0, "too_close_to_tell": 1}}, "all methods": {"on_each_member's_sign": {"agree": 4, "disagree": 0}, "on_each_pair's_order": {"agree": 4, "disagree": 0, "too_close_to_tell": 2}}, "r²SCAN+rVV10 against rev-vdW-DF2": {"on_each_member's_sign": {"agree": 4, "disagree": 0}, "on_each_pair's_order": {"agree": 6, "disagree": 0}, "mean_difference": -0.025, "mean_absolute_difference_as_percent_of_the_mean_size": 4.9, "mean_absolute_difference_in_changes_between_members_as_percent_of_their_mean_size": 8.4}, "optB88-vdW against rev-vdW-DF2": {"on_each_member's_sign": {"agree": 4, "disagree": 0}, "on_each_pair's_order": {"agree": 5, "disagree": 0, "too_close_to_tell": 1}, "mean_difference": 0.04, "mean_absolute_difference_as_percent_of_the_mean_size": 11.7, "mean_absolute_difference_in_changes_between_members_as_percent_of_their_mean_size": 28.3}, "RPBE against rev-vdW-DF2": {"on_each_member's_sign": {"agree": 4, "disagree": 0}, "on_each_pair's_order": {"agree": 5, "disagree": 0, "too_close_to_tell": 1}, "mean_difference": 0.005, "mean_absolute_difference_as_percent_of_the_mean_size": 29.3, "mean_absolute_difference_in_changes_between_members_as_percent_of_their_mean_size": 67.0}}}, {"quantity": "the barrier, as the rise from the reactants to the highest of them, the top and the products, in eV", "methods_and_checks": ["Plane-wave PAW DFT. rev-vdW-DF2 made the structures and vibrations, from starts that learned potentials proposed, and r²SCAN+rVV10, optB88-vdW and RPBE are single points on those structures. optB88-vdW is close kin to rev-vdW-DF2, so their agreement shows little, and RPBE has no dispersion, so it binds large fragments too weakly. A star marks what is adsorbed. Each fragment is alone in its cell on a clean face, where a film that grows is crowded and rough. Energies are electronic, with no zero-point energy unless they say so. Against 15 barriers of small molecules on Ru, Rh, Ir and NiAl, derived from measurements (three are those of functionals that match molecular beams, one of them RPBE), the mean absolute error was 0.41 eV (46% of the mean size) in rev-vdW-DF2, 0.50 (55%) in r²SCAN+rVV10, 0.35 (39%) in optB88-vdW and 0.16 (18%) in RPBE. On average rev-vdW-DF2 put the 7 from the gas 0.56 eV (77%) too low, the 5 splittings on the surface 0.29 eV (31%) too low and the 3 recombinations 0.28 eV (22%) too high. In rev-vdW-DF2, 29 differences between them of over 0.2 eV (0.87 on average) were 58% off, and 86% had the right sign. So rev-vdW-DF2 missed our pass mark (0.2 eV and 25%, with differences under 50% off and 85% right in sign). RPBE met it. Trends between faces are barely tested. No measured case had a halogen, a precursor or a large ligand, or was on Mo or a silicide. In all 26 whole reactions that were checked against tabulated enthalpies (of metal halides, carbonyls and RuO₄), all four methods put the way from the gaseous precursor to the film too far uphill, by a mean 1.6 to 1.9 eV a molecule (47% to 57% of the mean size). Their spread doesn't show this error, and how it's shared among the steps is unknown."], "members": [{"member": "Al₃Sc(111)", "rev-vdW-DF2": 0.19, "r²SCAN+rVV10": 0.21, "optB88-vdW": 0.24, "RPBE": 0.31}, {"member": "Al₃Ta(110)", "rev-vdW-DF2": 0.02, "r²SCAN+rVV10": 0.02, "optB88-vdW": 0.01, "RPBE": 0.01}, {"member": "Al₃Ti(110)", "note": "In DFT a rough band between a minimum of the reactants and one of the products showed no saddle above both, so the top is the highest minimum on it. ", "rev-vdW-DF2": 0.0, "r²SCAN+rVV10": 0.0, "optB88-vdW": 0.0, "RPBE": 0.0}, {"member": "γ-TiAl(110)", "r²SCAN+rVV10": 0.92, "optB88-vdW": 0.79, "RPBE": 0.7}]}]}